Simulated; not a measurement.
{"formula": "CaSnO3", "space_group": "Cmcm", "property": "relaxed structure and formation energy", "method": {"name": "r²SCAN", "program": "dft", "known_error": "On oxides and halides in our tests, it missed measured formation enthalpies by 0.07 eV per atom and volumes by 1% on average. Its competing phases and elements may have used any of our builds. Put on one zero, their energies agreed within 0.13 meV per atom in nine of ten, but about one magnetic run in fifty ended in another state."}, "notes": ["A learned potential took the relaxation's first steps, and DFT finished it. No distortion of lower symmetry was looked for, except any that an order of spins or orbitals brings, so the crystal may be unstable against one.", "The values with spin–orbit coupling rest on a further run, with no atom moved. All the others leave it out.", "The hull is built from a list of measured and predicted phases of these elements, in the same method. Most of those were relaxed by a learned potential and then loosely by DFT, which in a few left the potential's cell as it was.", "A label such as O1 counts that element's sites, in the structure's order.", "The formation energy is relative to fcc Ca, grey Sn and O₂ molecules.", "The gap in r²SCAN is typically 20 to 30% too narrow, by our tests."], "values": {"formation_energy_eV_per_atom": -2.467, "energy_above_hull_meV_per_atom": 33, "cohesive_energy_eV_per_atom": 5.24, "band_gap_eV": 3.33, "gap_is_direct": true, "least_direct_gap_eV": 3.33, "density_g_per_cm3": 5.64, "volume_Å3_per_atom": 12.18, "magnetic_order": "none", "formation_energy_with_spin_orbit_eV_per_atom": -2.463, "band_gap_with_spin_orbit_eV": 3.34, "least_direct_gap_with_spin_orbit_eV": 3.34, "dimensions_of_bonding": 3, "is_polar": false, "nearest_neighbours_Å": {"Sn–O": 2.05, "Ca–O": 2.31}, "neighbours": {"Ca": "8 O (2 at 2.31, 4 at 2.51 and 2 at 2.58 Å)", "Sn": "6 O (2 at 2.05 and 4 at 2.10 Å) [SnO₆ octahedron, angles 84 to 96°]", "O1": "2 Sn at 2.05 Å (133° apart) and 2 Ca at 2.31 Å", "O2": "2 Sn at 2.10 Å (96° apart) and 3 Ca (2 at 2.51 and 1 at 2.58 Å)"}, "shortest_distances_of_other_pairs_Å": {"Ca–Ca": 3.12, "Sn–Sn": 3.12, "Ca–Sn": 3.26}, "lowest_mixture_of_other_formulas": [{"formula": "Ca2Sn3O8", "space_group": "C2/m", "share_of_atoms": 0.65, "formation_energy_eV_per_atom": -2.338, "structure_is_from": "the Materials Project"}, {"formula": "Ca2SnO4", "space_group": "Pbam", "share_of_atoms": 0.35, "formation_energy_eV_per_atom": -2.732, "structure_is_from": "the Materials Project"}], "energy_above_that_mixture_meV_per_atom": 8}, "measured": ["Measured on CaSnO3 (Pnma): band gap 4.4 eV (powder, diffuse reflectance).", "Measured on CaSnO3 (orthorhombic perovskite, Pnma): band gap 4.4 eV.", "Measured on CaSnO3 (perovskite type, Pnma): density 5.572 g/cm³ (X-ray cell volume).", "Measured on CaSnO3 (Pm-3m): volume 10.97 Å³/atom (diffraction)."], "structure": {"cell": {"a": 3.124, "b": 10.351, "c": 7.534}, "sites": [["Ca", "4c", 0, 0.2571, 0.25], ["Sn", "4a", 0, 0, 0], ["O", "4c", 0, 0.9218, 0.25], ["O", "8f", 0, 0.3699, 0.5558]], "relaxed_in": "r²SCAN", "before_relaxation": {"source": "a calculated one from the Open Quantum Materials Database", "space_group": "Cmcm", "cell": {"a": 3.133, "b": 10.288, "c": 7.543}, "sites": [["Ca", "4c", 0, 0.2563, 0.25], ["Sn", "4a", 0, 0, 0], ["O", "4c", 0, 0.9203, 0.25], ["O", "8f", 0, 0.3674, 0.5561]]}}, "notes_on_the_results": {"notes": ["Through its 8 O, Ca shares faces with 2 Ca, edges with 4 Ca and 6 Sn, and corners with 4 Sn. Through its 6 O, Sn shares edges with 6 Ca and 2 Sn, and corners with 4 Ca and 2 Sn (Sn–O–Sn 133°).", "The crystal lies 33 meV per atom above another structure of this formula, a measured one (COD 9015404) in space group Pnma. That structure has a formation energy of −2.500 eV per atom and 12.4 Å³ per atom, and is listed with 20 atoms in its primitive cell. On its own mesh of k-points, that structure's gap is 3.2 eV in r²SCAN.", "No moments survive from a start with parallel spins.", "The band gap is direct, at Γ."]}, "run_times": {"relaxation_and_ground_state": ["The learned potential PET-MAD, first guess at the structure, which DFT may not use (10 atoms): 16 s on 4 vCPUs (AMD EPYC).", "r²SCAN single point, 3 runs (10 atoms): from 6 s (81 k-points) to 11 s (96 k-points, spin-polarised) on 4 vCPUs (AMD EPYC), summing to 27 s.", "r²SCAN relaxation (10 atoms, 96 k-points, 5 steps): 10 s on 4 vCPUs (AMD EPYC).", "r²SCAN single point with band energies, 2 runs (10 atoms, 96 k-points): 6 s (bands at 14 k-points) and 11 s (bands at 99 k-points) on 4 vCPUs (AMD EPYC).", "r²SCAN+SOC single point with band energies (10 atoms, 81 k-points, bands at 12 k-points): 16 s on 4 vCPUs (AMD EPYC).", "Together these used 5.7 vCPU-minutes."]}}